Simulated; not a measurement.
{"property": "capture of carriers at a defect's level", "host": "diamond", "formula": "C", "space_group": "Fd-3m", "defect": "Al on a site of C next to an interstitial C", "symbol": "Al_C–C_i", "level": "(+3/+2)", "series": ["Capture at the levels of Al_C–C_i in diamond", "Capture at the (+3/+2) level of Al_C in diamond, alone and with a neighbouring defect", "Capture at the (+3/+2) level of C_i in diamond, alone and with a neighbouring defect"], "method": "Every value is calculated by DFT, and not measured, in our plane-wave PAW DFT code. Each is under its method's name: the screened hybrid HSE06; DD-r²SCAN, which is r²SCAN with a share of 1/ε∞ = 0.173 of unscreened exact exchange; the middle-range hybrid HISS; or plain r²SCAN, whose gap is too narrow. The cell has 216 sites, on r²SCAN's lattice, with a shifted 2×2×2 k-mesh and smooth cutoffs centred on 390 eV (HSE06, DD-r²SCAN, HISS and r²SCAN). Each charge's start came from a search of many sites, shapes and spins in r²SCAN and HSE06, on an earlier build. HSE06 relaxed those starts. To find two states that a downhill path joins, one charge's structure is then given the other charge and relaxed. Each method relaxed both states at those spins, and followed each along the line through the minima, with closed shells kept unpolarised. Lower electronic states were searched for at both minima's structures, and not at the other points. The points take a looser SCF tolerance than the default, which moved a test's energy by under 0.2 meV. Where the carrier leaves its orbital on the defect, the difference of the two curves is extended as a straight line. Levels have Kumagai and Oba's correction (Phys. Rev. B 89, 195205), and count from that method's own band edges. Cross-sections follow Alkauskas, Yan and Van de Walle (Phys. Rev. B 90, 075202), on each method's anharmonic curves. All take HSE06's electron–phonon coupling with the bands within 26 meV of the edge, uncorrected for the cell's charge, and a point charge's Sommerfeld factor at HSE06's harmonic mean mass. That analysis is by our own code. There is no spin–orbit coupling, dispersion term, vibrational entropy or narrowing of the gap by vibrations.", "lab_check": {"result": "This kind missed most of the marks that were set before it was compared with measurements. Only its levels passed. The figures are HSE06's, mostly for Si, Ge and GaN, and no gate oxide or silicon nitride was checked.", "levels": "Passed in HSE06 and DD-r²SCAN, and missed in the other two. 55 of 57 were found, and missed by 0.13 eV on average (10% of the gap), and by up to 0.67. DD-r²SCAN's missed by 0.13, HISS's by 0.18 and r²SCAN's by 0.28. Differences within a host missed by 0.14 eV, which is 90% of their mean size, though those over 0.2 eV had the right sign in 93% of pairs. The only three in oxides (Ga₂O₃ and ZnO) were all about 0.4 eV too shallow (34 to 71% of their depth). HSE06's gaps of GaN and AlN are 8% too narrow, and the other hybrids' 5 to 16% too wide. Oxides' gaps may be further off.", "relaxation_energies": "Missed. 20 were too large by 0.17 eV on average (53% of the measured mean), as an offset and not a factor, and the other hybrids' were larger still. In GaN about 0.07 eV of that comes from how the measured ones are defined. Changes within a host were good to 28%, and those over 0.1 eV had the right sign in 96% of pairs. Ten phonon energies were 37% too low, largely as they leave out the ions beyond the cell.", "light": "Missed. All 16 energies were too low, by 0.45 eV on average (17%; DD-r²SCAN's missed by 12% and HISS's by 11%) and by up to 1.3 in ZnO, though changes over 0.2 eV within a host all had the right sign. Ten widths in GaN were within 11% on average, but their order was unreliable.", "cross_sections": "Missed badly. 30 of 44 got a value. The 16 that release under three times their relaxation energy were off by a median factor of 10, and by up to 10⁵. The other 14 were off by a median factor of about 6,000, and by up to 10¹⁰ or more, nearly all too low, as were all 7 at attractive centres.", "barriers": "Missed. The cross-sections' own had a value for only 11, which missed by 0.02 eV on average, or as much as their size. Of the 16 classical barriers on the curves, 8 were under 0.1 eV, and the rest were 0.12 to 2.3 eV. So a high barrier or a small cross-section here doesn't show that the real capture is slow."}, "known_error": "A random sample, of 69 levels of 25 defects, was repeated in HSE06 in a cell about twice as large, at one k-point. In gaps over 2 eV the levels moved by 0.3% of the gap on average, the relaxation energies by 1.5% of their mean and the barriers by 5% of theirs. In narrower gaps those were 1.3%, 7% and 27%, the last mostly in a few cases. Cross-sections typically moved under twofold, but at worst by over 10⁵ (in Ge). By the later, fuller set of those repeats, about one in nine distances between the minima, and one in seven Huang–Rhys factors, moved by 10% or more. Searching 26 crossings in all coordinates changed their barriers by about 20% of their mean, and lowered 5 by over 0.1 eV. In a small cell, VASP's HSE06 repeated 172 sums of the two relaxation energies to 0.3% of their mean in the wider gaps, and to 0.5% in the narrower. In one more it ended in another electronic state, and was 55% higher. A barrier that rests on an extended curve is rough. Searching 61 defects again, with three times the random moves, found a lower state at 7 of their 183 stable charges (4%).", "definitions": "Q is the mass-weighted distance along the straight line from the higher charge's minimum (x = 0) to the lower's (x = 1). A charge's relaxation energy is its energy at the other's structure above its own minimum. Its phonon energy is from the cell's curvature along Q about that minimum, and its Huang–Rhys factor counts the phonons in its relaxation. A barrier on the curves is the least classical energy at which the two states meet, with the carrier at its band's edge. Tunnelling or a crossing off the line can make a real activation energy far lower, and a repulsive centre's field adds to it. Marcus's is (released − λ)²/4λ, for the mean relaxation energy λ, where the two are within twofold. A capture is inverted if it releases more than the final charge's relaxation energy. Light's energies are vertical ones, between the level and that band's edge. They're given where they lie in the gap and both charges keep the carrier on the defect, and don't show that it glows. A width is at half height, for a Gaussian. It takes one vibration along the line for all those in the cell, and so is narrower than they would give wherever soft and stiff ones both take part. A cross-section is for direct capture by many phonons alone, into one final structure, and is the coefficient over √(3kT/m), with the density-of-states mass. It leaves out capture through excited or hydrogen-like states, other vibrations, Auger capture and light, so a real one can be far larger. The carrier is taken to be in its band, though many oxides trap holes by themselves. A host's atom between the sites, with an empty site beside it, has sometimes just swung aside by about 1 Å, with its bonds whole. A small v is a vacancy.", "notes_with_values_in_HSE06_unless_they_name_another_method": ["Some of these results are doubtful; see the notes after them."], "band_gap_eV": {"HSE06": 5.29, "DD-r²SCAN": 5.59, "HISS": 6.02, "r²SCAN": 4.36}, "level_above_valence_band_eV": {"HSE06": 0.65, "DD-r²SCAN": 0.71, "HISS": 0.94, "r²SCAN": 0.12}, "distance_between_the_minima_u½Å": {"HSE06": 2.27, "DD-r²SCAN": 2.23, "HISS": 2.27, "r²SCAN": 2.22}, "longest_move_of_an_atom_Å": {"HSE06": 0.35, "DD-r²SCAN": 0.34, "HISS": 0.35, "r²SCAN": 0.34}, "states": [{"charge": 3, "net_spin_μB": 0, "structure_in_HSE06": "One Al lies between the sites, with 10 C at 1.72 to 1.92 Å.", "relaxation_energy_eV": {"HSE06": 1.33, "DD-r²SCAN": 1.32, "HISS": 1.49, "r²SCAN": 1.16}, "phonon_energy_meV": {"HSE06": 63, "DD-r²SCAN": 63, "HISS": 66, "r²SCAN": 60}, "Huang_Rhys_factor": {"HSE06": 21.0, "DD-r²SCAN": 21.0, "HISS": 22.0, "r²SCAN": 19.0}}, {"charge": 2, "net_spin_μB": 1, "structure_in_HSE06": "One Al lies between the sites, with 10 C at 1.70 to 2.09 Å. Of the host's other atoms, these have drawn apart: C–C from 1.54 to 2.28 Å.", "relaxation_energy_eV": {"HSE06": 2.0, "DD-r²SCAN": 2.05, "HISS": 2.34, "r²SCAN": 1.79}, "phonon_energy_meV": {"HSE06": 62, "DD-r²SCAN": 63, "HISS": 64, "r²SCAN": 62}, "Huang_Rhys_factor": {"HSE06": 32.0, "DD-r²SCAN": 32.0, "HISS": 37.0, "r²SCAN": 29.0}}], "electron_capture": {"reaction": "Al_C–C_i(+3) + e⁻ → Al_C–C_i(+2)", "centre": "attractive", "energy_released_eV": {"HSE06": 4.65, "DD-r²SCAN": 4.88, "HISS": 5.08, "r²SCAN": 4.23}, "barrier_rests_on_an_extended_curve_in": "HSE06, DD-r²SCAN and HISS", "barrier_on_the_curves_eV": {"HISS": "1.1 to 1.9, by where the extension begins", "r²SCAN": "not found, as the level stops moving"}, "Marcus's_barrier_eV": {"HSE06": 1.33, "DD-r²SCAN": 1.52, "HISS": 1.3, "r²SCAN": 1.29}, "emitted_light_eV": {"HSE06": 2.64, "DD-r²SCAN": 2.83, "HISS": 2.73, "r²SCAN": 2.45}, "doubts_on_the_cross_section": "An attractive centre often captures much faster through its hydrogen-like states.", "direct_multiphonon_cross_section_at_300_K_cm²": {"HSE06": 1.3e-20, "DD-r²SCAN": 3.9e-21}, "its_range_among_the_hybrids_in_decades": 0.5, "in_HSE06": {"coupling_eV_per_u½Å": 0.06, "coupling_taken_at": "Al_C–C_i(+2)", "Sommerfeld_factor_at_300_K": 52.0, "coefficient_at_300_K_cm³_per_s": 2.1e-13, "cross_section_cm²": {"150 K": 8.3e-21, "450 K": 4.2e-20}, "its_activation_energy_near_300_K_eV": 0.05}}, "hole_capture": {"reaction": "Al_C–C_i(+2) + h⁺ → Al_C–C_i(+3)", "centre": "repulsive", "energy_released_eV": {"HSE06": 0.65, "DD-r²SCAN": 0.71, "HISS": 0.94, "r²SCAN": 0.12}, "Marcus's_barrier_eV": {"HSE06": 0.16, "DD-r²SCAN": 0.14, "HISS": 0.12, "r²SCAN": 0.31}, "absorbed_light_that_frees_the_carrier_eV": {"HSE06": 2.65, "DD-r²SCAN": 2.76, "HISS": 3.29, "r²SCAN": 1.91}, "doubts_on_the_cross_section": "In HISS the curves cross close to the minimum at which the coupling was taken, where a coupling that is linear in the move vanishes, so the cross-section may be off tenfold or more, mostly by being too small. A point charge overstates the repulsion of so heavy or weakly screened a carrier.", "direct_multiphonon_cross_section_at_300_K_cm²": {"HSE06": 9.2e-24, "DD-r²SCAN": 1.9e-23, "HISS": 4.5e-23, "r²SCAN": "under 1e-24"}, "its_range_among_the_hybrids_in_decades": 0.7, "in_HSE06": {"coupling_eV_per_u½Å": 0.03, "coupling_taken_at": "Al_C–C_i(+2)", "Sommerfeld_factor_at_300_K": 3.5e-06, "coefficient_at_300_K_cm³_per_s": 1.4e-16, "cross_section_cm²": {"150 K": "under 1e-24", "450 K": 1.7e-22}, "its_activation_energy_near_300_K_eV": 0.2}}, "agreement_between_methods": {"the_level_lies": {"in the gap's lower half": "HSE06, DD-r²SCAN, HISS and r²SCAN"}, "the_lower_barrier_on_the_curves_is": {"the hole's": "HSE06 and DD-r²SCAN"}, "the_electron's_capture_is": {"inverted": "HSE06, DD-r²SCAN, HISS and r²SCAN"}, "the_hole's_capture_is": {"not inverted": "HSE06, DD-r²SCAN, HISS and r²SCAN"}, "range_of_λ_among_the_hybrids_as_percent_of_its_mean": 14}, "atoms_in_HSE06": {"orbital_that_takes_the_carrier": "By Löwdin's projections at x = 0.5 and one k-point, which can make like atoms differ, it has 37% on C1 (mostly p) and 32% on C9 (mostly p), and 3% on the half of the atoms that is furthest from the defect.", "bonds_and_near_distances_that_change_most_Å_from_+3_to_+2": ["C9–C1 1.681 → 2.279", "C6–Al1 1.915 → 2.093", "C9–Al1 1.915 → 1.787", "C8–C1 1.681 → 1.565", "C5–C1 1.680 → 1.565", "C9–C4 1.681 → 1.571"], "columns": "atom | place at x = 0, in Å from the defect's middle | move to x = 1, in Å | moments at x = 0 and 1, in μB", "nearest_atoms": ["Al1 | 0.00 0.00 0.00 | -0.04 -0.04 0.23 | 0.00 0.06", "C1 | -0.99 -0.99 0.99 | -0.18 -0.18 -0.23 | 0.00 0.33", "C2 | -0.99 0.99 -0.99 | 0.04 -0.07 0.02 | 0.00 0.01", "C3 | 0.99 -0.99 -0.99 | -0.07 0.04 0.02 | 0.00 0.01", "C4 | 0.99 0.99 0.99 | 0.06 0.06 0.04 | 0.00 0.03", "C5 | 0.00 -1.92 0.00 | -0.07 -0.02 -0.04 | 0.00 0.02", "C6 | 0.00 0.00 -1.92 | 0.00 0.00 0.06 | 0.00 0.00", "C7 | 0.00 1.92 0.00 | 0.03 -0.02 0.02 | 0.00 0.01", "C8 | -1.92 0.00 0.00 | -0.02 -0.07 -0.04 | 0.00 0.02", "C9 | 0.00 0.00 1.92 | 0.18 0.18 0.08 | 0.00 0.24", "C10 | 1.92 0.00 0.00 | -0.02 0.03 0.02 | 0.00 0.01"]}, "curves_in_HSE06": {"columns": "x | Q in u½Å | the cell's energy in eV above its own minimum, of Al_C–C_i(+3) | of Al_C–C_i(+2). Brackets mark a point that the curve leaves out, as one charge's electrons are changing their state there or before it, and a dash one that wasn't obtained.", "points": ["-0.72 | -1.64 | 2.678 | –", "-0.58 | -1.32 | 1.465 | –", "-0.42 | -0.96 | 0.646 | –", "-0.28 | -0.64 | 0.245 | (1.917)", "0.00 | 0.00 | 0.000 | (2.005)", "0.25 | 0.57 | 0.121 | 1.347", "0.50 | 1.13 | 0.414 | 0.612", "0.75 | 1.70 | 0.820 | 0.150", "1.00 | 2.27 | 1.328 | 0.000", "1.24 | 2.81 | 1.915 | 0.132", "1.51 | 3.44 | 2.732 | 0.592", "1.79 | 4.07 | 3.772 | 1.398", "2.09 | 4.74 | 5.127 | 2.607"]}, "host_crystal": {"primitive_cell_Å": ["0.0000 1.7799 -1.7799", "-1.7799 -1.7799 0.0000", "0.0000 1.7799 1.7799"], "supercell_matrix": [[-3, 0, 3], [-3, 0, -3], [-3, -6, -3]], "nearest_image_Å": 10.7, "means_over_directions_in_r²SCAN": {"optical_permittivity": 5.78, "static_permittivity": 5.78}, "masses_of_one_band_and_valley_in_HSE06": {"electron": {"density_of_states": 0.48, "harmonic_mean": 0.37}, "hole": {"density_of_states": 0.61, "harmonic_mean": 0.33}}}, "notes_on_the_results": {"notes_with_values_in_HSE06_unless_they_name_another_method": ["In Al_C–C_i(+3), Al has left its site.", "In Al_C–C_i(+2), Al has left its site.", "In HSE06, DD-r²SCAN, HISS and r²SCAN the charge correction of Al_C–C_i(+3) is large or fits poorly, so the level is less sure.", "In HSE06, DD-r²SCAN, HISS and r²SCAN the carrier changes its orbital on the defect between the minima. The curves keep to one orbital, so barriers beyond that change are less sure.", "In r²SCAN the level stops moving along the line before it reaches the conduction band. An excited state, which an extended curve may follow, or other motions could still take it there, so this doesn't show that electrons are captured slowly."]}, "run_times": ["HSE06 relaxation and search for lower electronic states in our DFT code, 3 runs (217 atoms): 20 to 29 s each on one H100.", "HSE06 in our DFT code: both charges' relaxations, the points of both curves, and the searches for lower electronic states (217 atoms): 187 s on one H100.", "HSE06 relaxation of the perfect supercell, and band edges in the primitive cell, in our DFT code (216 atoms): 9 s on one H200.", "HSE06 electron–phonon couplings with the band edges in our DFT code (217 atoms): 105 s on one H100.", "DD-r²SCAN in our DFT code: both charges' relaxations, the points of both curves, and the searches for lower electronic states (217 atoms): 228 s on one H100.", "DD-r²SCAN relaxation of the perfect supercell, and band edges in the primitive cell, in our DFT code (216 atoms): 15 s on one H200.", "HISS in our DFT code: both charges' relaxations, the points of both curves, and the searches for lower electronic states (217 atoms): 232 s on one H100.", "HISS relaxation of the perfect supercell, and band edges in the primitive cell, in our DFT code (216 atoms): 27 s on one H200.", "r²SCAN in our DFT code: both charges' relaxations, the points of both curves, and the searches for lower electronic states (217 atoms): 940 s on 32 vCPUs (Intel Xeon 6975P-C).", "r²SCAN relaxation of the perfect supercell, and band edges in the primitive cell, in our DFT code (216 atoms): 27 s on 32 vCPUs (Intel Xeon)."]}